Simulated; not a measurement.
{"formula": "SrMnPtO6", "space_group": "P312", "property": "dielectric response", "method": {"name": "PBEsol+U (U = 3.9 eV on Mn and 2.5 eV on Pt) perturbation theory, at 0 K, in its magnetic order", "program": "dft", "known_error": "In our tests of PBEsol on magnetic insulators, nearly all with a U, the electronic permittivity was typically 17% above the measured one (17 crystals, whose mean errors ran from 5 to 40%), and the static one typically 15% off, mostly too high, and at worst by about 43% (19, many measured at room temperature), but no tested crystal had a moment on a 4d or 5d metal."}, "notes": ["The remaining notes are on the crystal's structure and ground state.", "With spin–orbit coupling a gap in r²SCAN is usually too narrow, so it needn't be nearer the real one than the gap without.", "The magnetic orders were compared without spin–orbit coupling, which is strong on Pt, and can change which is lowest.", "r²SCAN can choose the wrong magnetic order, or give one to a crystal that really has none."], "caution": "Some of these results are doubtful; see the notes after them.", "values": {"static_permittivity": null, "electronic_permittivity": null, "ionic_permittivity": null, "refractive_index": null, "principal_refractive_indices": null, "birefringence": null, "reflectance_below_the_gap": null, "electronic_polarisability_Å3_per_formula_unit": null, "static_permittivity_tensor": null, "electronic_permittivity_tensor": null, "born_charges_e": null, "infrared_active_frequencies_cm-1": null, "permittivity_that_each_adds": null, "other_optical_frequencies_cm-1": null, "highest_polar_longitudinal_frequency_cm-1": null}, "structure": {"cell": {"a": 5.086, "c": 5.348}, "sites": [["Sr", "1a", 0, 0, 0], ["Mn", "1d", "1/3", "2/3", 0.5], ["Pt", "1f", "2/3", "1/3", 0.5], ["O", "6l", 0.0113, 0.3863, 0.6979]], "relaxed_in": "r²SCAN", "starting_structure": "a calculated one from the Alexandria database"}, "ground_state": {"method": "r²SCAN", "program": "dft", "energy_above_hull_meV_per_atom": 73, "magnetic_order": "antiferromagnetic"}, "notes_on_the_results": {"notes": ["In r²SCAN the gap is under 0.3 eV, so the crystal was relaxed again in PBEsol+U, with a U of 3.9 eV on Mn and 2.5 eV on Pt. These results are for that crystal, and the structure that is given is the one from which it began. The new cell is 0.2% smaller, and its gap on the k-mesh is 0.11 eV.", "The numbers that follow are only as calculated, and are too unsure to count as results. In PBEsol+U the gap is only 0.09 eV, under our limit of 0.1 eV, below which the response to a field may not be converged.", "The k-mesh may be coarse for the vibrations. It wasn't refined further, since a small error in their forces would change the static permittivity by under 4%.", "Electronic permittivity ε∞, with the ions held: 28.52 in the plane of a and b and 7.72 along c, with a mean of 21.59. Well below the gap and above the vibrations, the mean gives a refractive index of 4.646, and the birefringence is 2.561, with the lower index for a field along c. The least direct gap is only 0.15 eV in PBEsol+U, whose gaps are usually too narrow, so the electronic permittivity and the figures that grow with it may be too large. In our tests r²SCAN's ε∞ was 7% above measurement in GaAs, but 29% in Cu₂O, whose band edge has d states.", "Born charges in e, as means over directions: Sr +2.92 (principal values +2.32, +2.32 and +4.12), Mn +2.91 (principal values +1.08, +3.82 and +3.82), Pt +2.51 (principal values +1.53, +3.00 and +3.00), O −1.39 (principal values −3.01, −1.42 and +0.26).", "Static permittivity, with the ions free and the cell held: 34.1 in the plane of a and b and 13.1 along c, with a mean of 27.1. Of the 5.56 that the ions add to the mean permittivity, 1.40 comes from the vibration at 124 cm⁻¹ (kinetic energy 65% Sr and 26% O), 1.31 from that at 118 cm⁻¹ (79% Sr and 12% Pt) and 0.78 from that at 513 cm⁻¹ (84% O and 13% Mn). The polar vibrations' mean frequency, weighted by what each adds and taken over inverse squares, is 167 cm⁻¹.", "Optical vibrations at Γ, without the longitudinal shift, in cm⁻¹: 118* (×2), 124*, 208*, 213* (×2), 246*, 260, 278* (×2), 321* (×2), 484* (×2), 513* (×2), 518*, 539* (×2), 568, 609* (×2), 616*, 648. Those marked * are infrared-active. The lowest optical vibration's kinetic energy is 79% Sr and 12% Pt, and the highest one's 100% O. With the field that a long polar wave brings, the polar vibrations reach 636 cm⁻¹ at most, so the highest frequency is still the 648 of one that isn't polar.", "Spin–orbit coupling closes the gap in r²SCAN, so these values, which leave it out, may be far off.", "The remaining notes are on the crystal's structure and ground state.", "Against the structure on which the magnetic orders were first compared, the lowest one's relaxation strains the crystal by up to 1.9% and shifts atoms by up to 0.08 Å.", "Without a U, the gap in r²SCAN of a compound with moments on an open d shell can be several times too narrow."]}, "run_times": {"this_property": ["r²SCAN+U single point, 12 runs (18 atoms, spin-polarised): from 12 s (32 k-points, light settings) to 62 s (48 k-points) on 4 vCPUs (Intel Xeon), summing to 6.8 min.", "r²SCAN+U single point (18 atoms, 256 k-points, spin-polarised): 20 s on 16 vCPUs (Intel Xeon).", "r²SCAN+U search for the lowest filling of the orbitals, 2 runs (18 atoms, 12 k-points, spin-polarised, light settings): 18 to 22 s each on 4 vCPUs (Intel Xeon).", "r²SCAN+U relaxation (18 atoms, 108 k-points, spin-polarised, 6 steps): 24 s on 16 vCPUs (Intel Xeon).", "PBEsol+U single point, 17 runs (18 atoms, spin-polarised): from 8 s (32 k-points, light settings) to 59 s (48 k-points) on 4 vCPUs (Intel Xeon), summing to 6.7 min.", "PBEsol+U search for the lowest filling of the orbitals, 2 runs (18 atoms, 12 k-points, spin-polarised, light settings): 15 to 17 s each on 4 vCPUs (Intel Xeon).", "PBEsol+U relaxation (18 atoms, 108 k-points, spin-polarised, 7 steps): 27 s on 16 vCPUs (Intel Xeon).", "PBEsol+U single point with band energies, 3 runs (18 atoms, 256 k-points, spin-polarised): from 14 s (bands at 42 k-points) to 39 s (bands at 87 k-points) on 16 vCPUs, summing to 90 s.", "PBEsol+U DFPT Γ-point phonons, permittivity and Born charges with their ground state (18 atoms, 256 k-points, further k-points of its own for the field's response, spin-polarised): 7.5 min on 16 vCPUs (Intel Xeon).", "Together these used 3.7 vCPU-hours."]}}